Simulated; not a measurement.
{"material": "amorphous Ge₃₈Sb₂₆Se₃₆", "nominal_atomic_percent": {"Ge": 38.0, "Sb": 26.0, "Se": 36.0}, "how_its_cells_were_made": "A learned potential (a NEP) cooled 6 melts of about 100 atoms (starting temperature 1200 K) at 0.7 K/ps, under 0.3 GPa, and another, PET-MAD, annealed them. VASP, in r²SCAN+rVV10 without spin, then relaxed each glass's atoms and volume at 0 K. The melts were cooled under a load, which was chosen to bring six trial glasses near their measured densities. So fast a quench leaves more disorder than a real glass has, and the composition may really crystallise or unmix.", "cell": "Number 2 of 6. One cell's values scatter about the glass's.", "atoms_in_the_cell": {"Ge": 38, "Sb": 26, "Se": 36}, "structure": {"method": "A learned potential's quench, last relaxed in r²SCAN+rVV10 by our DFT code.", "cubic_cell_side_angstrom": 13.975, "positions_angstrom": {"Ge": [[6.92, 1.16, 1.31], [1.91, 11.06, 10.35], [7.55, 0.58, 5.14], [4.85, 9.77, 13.02], [13.46, 10.55, 3.25], [0.86, 9.02, 7.19], [11.91, 10.97, 5.13], [2.73, 3.69, 12.71], [10.23, 3.05, 0.47], [12.17, 11.13, 11.24], [3.04, 2.91, 6.98], [0.17, 6.38, 4.41], [5.62, 11.4, 2.92], [6.38, 9.89, 1.12], [13.57, 11.86, 13.13], [2.93, 0.28, 1.31], [7.04, 7.74, 2.12], [1.52, 11.6, 4.24], [3.39, 6.35, 2.1], [9.16, 12.22, 2.32], [9.84, 5.58, 3.91], [12.05, 9.79, 7.49], [3.06, 0.91, 9.97], [0.46, 8.32, 2.85], [3.48, 12.62, 3.1], [8.65, 10.64, 0.47], [7.98, 3.34, 1.43], [12.9, 4.66, 12.38], [13.49, 7.0, 11.63], [11.96, 5.22, 5.17], [6.33, 4.87, 0.17], [1.52, 7.82, 12.91], [4.11, 8.45, 4.99], [8.25, 10.64, 11.99], [8.31, 3.59, 3.88], [12.13, 3.78, 1.88], [7.13, 13.39, 3.02], [12.33, 11.31, 1.17]], "Sb": [[5.58, 5.1, 9.83], [4.64, 1.67, 12.44], [4.55, 2.4, 1.4], [2.02, 10.57, 13.02], [10.16, 0.94, 12.75], [3.81, 6.12, 13.43], [9.84, 12.38, 10.62], [9.47, 1.93, 8.07], [0.95, 3.81, 8.48], [0.33, 0.93, 1.34], [10.84, 9.1, 0.67], [5.26, 7.75, 11.15], [5.21, 9.58, 8.89], [0.52, 3.78, 0.6], [12.22, 13.65, 5.13], [11.59, 13.96, 7.95], [7.16, 12.82, 7.27], [9.87, 3.08, 10.76], [7.59, 7.21, 7.07], [6.75, 3.03, 6.03], [11.25, 6.11, 8.83], [2.17, 1.43, 4.87], [8.16, 7.96, 11.3], [11.38, 8.64, 11.8], [1.78, 4.55, 3.29], [9.82, 11.71, 7.82]], "Se": [[7.57, 0.47, 9.23], [6.05, 10.13, 4.89], [4.41, 3.96, 5.25], [2.25, 4.79, 10.58], [8.0, 5.29, 8.76], [7.59, 0.27, 13.13], [4.7, 1.83, 8.27], [3.48, 13.32, 13.19], [0.9, 1.27, 8.9], [10.61, 5.04, 13.06], [11.75, 4.05, 7.27], [6.01, 11.36, 11.54], [4.94, 7.3, 7.44], [6.78, 3.9, 11.89], [11.32, 6.02, 2.11], [5.55, 6.21, 3.22], [4.21, 13.88, 5.02], [2.63, 10.39, 6.01], [10.87, 7.67, 6.76], [11.17, 13.34, 1.75], [2.35, 8.92, 9.28], [8.75, 7.75, 3.84], [0.77, 13.29, 5.9], [8.01, 9.15, 8.81], [1.59, 6.78, 6.3], [12.48, 3.08, 10.57], [2.82, 8.73, 2.45], [7.99, 6.75, 0.14], [12.65, 3.07, 4.09], [13.64, 7.0, 9.24], [13.75, 11.72, 9.51], [13.84, 0.24, 12.85], [3.44, 12.52, 9.27], [9.65, 1.61, 4.39], [13.87, 7.38, 0.73], [9.6, 10.99, 4.38]]}}, "density": {"method": "The volume that VASP's r²SCAN+rVV10 gave after the learned potential's quench.", "known_error": "It was about 4% under the measured density in 32 chalcogenide glasses and films.", "g_per_cm3": 5.33}, "thermal_conductivity": {"method": "Calculated by the harmonic theory of Allen and Feldman, in r²SCAN+rVV10 without spin, by our plane-wave PAW DFT code. That relaxed the cell's atoms again at its volume, to 0.003 eV/Å, and found its force constants by perturbation theory, at 300 eV and Γ. They were interpolated to 4×4×4 wavevectors. The long-ranged forces of the Born charges are left out in this cell, where the filled and empty levels at that k-point, which may be a defect's, lie within 0.5 eV, and the levels there are smeared by 0.05 eV. A mode's diffusivity sums its couplings to the others by the heat flux, and we gave that sum's delta function a Gaussian's standard deviation of 0.4 meV, which is four spacings of the lower half of the modes. The modes have Bose–Einstein statistics, and the structure is frozen at every temperature. Anharmonicity, the long free paths of sound waves, any electrons' heat and a film's interfaces are left out.", "known_error": "It usually reads low, and it failed its check on changes. For about 35 chalcogenide glasses and films at room temperature, it gave a median of about 0.75 of the measured value, and 0.6 to 1.15 for eight in ten. Most bulk selenides read about 0.7, as did Ge₂Sb₂Te₅, the best-measured film, while one laboratory's films and two Te-rich glasses mostly read high. It followed the changes among bulk Ge–Ga–Se glasses, but among like tellurides it did worse than assuming none. Other temperatures are unchecked, and many such glasses soften or crystallise below 600 K.", "at_300_k_w_per_m_k": 0.204, "along_x_y_and_z_at_300_k_w_per_m_k": [0.227, 0.183, 0.202], "by_temperature_w_per_m_k": {"100 K": 0.184, "150 K": 0.195, "200 K": 0.2, "250 K": 0.203, "300 K": 0.204, "400 K": 0.205, "500 K": 0.206, "600 K": 0.206}}, "run_times": ["r²SCAN+rVV10 relaxation, perturbation theory and Allen–Feldman sums in our DFT code (100 atoms): 846 s on 16 vCPUs (AMD EPYC)."]}